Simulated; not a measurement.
{"formula": "RhIr2Zn8", "space_group": "Immm", "property": "orbital make-up of the electronic states", "method": {"name": "r²SCAN, with Löwdin's projections of the states", "program": "our DFT code", "known_error": "In our tests on 61 crystals, our DFT code and VASP agreed within 0.05 eV on a centre and 1 point on a share nine times in ten, but another choice of orbitals often changes a share by 10 to 60% of itself, and typically moves a centre by 0.1 eV, or by 0.3 for an early metal's d and 0.7 for a metal's p."}, "notes": ["Our DFT code projects the states on free atoms' orbitals, made orthogonal by Löwdin's method, and our own script averages over energy, so counts and shares are approximate.", "A shell's centre is the mean energy of the middle 80% of its filled states, over all its element's atoms, and its marks are the means around their 10% and 90% points. Its count includes its share of the bonds, so a formally empty shell has one too.", "In our tests against measurement (in arXiv:1505.05245 and arXiv:2007.11150), r²SCAN put the d states of Zn and Cd 1.6 to 3.2 eV too high.", "Energies are from the Fermi level, and states are counted down to −12 eV, or −17 for Zn 3d. A shell may have gaps between its marks, so its centre is a mean and needn't be a level. Weight in a distant band can pull a mark far out, and the centre too.", "Densities of states are of both spins, and are converged to about 5%, except beside narrow peaks and in dips. Those at the Fermi level are averaged over about 0.1 eV, so beside a steep edge they take in its tail.", "These states are calculated without spin–orbit coupling, which would split Ir 5d."], "caution": "Some of these results are doubtful; see the notes after them.", "structure": {"cell": {"a": 4.125, "b": 6.834, "c": 11.02}, "sites": [["Rh", "2a", 0, 0, 0], ["Ir", "4i", 0, 0, 0.2865], ["Zn", "4h", 0, 0.1846, 0.5], ["Zn", "4j", 0.5, 0, 0.1421], ["Zn", "8l", 0, 0.2994, 0.1446]], "relaxed_in": "r²SCAN", "starting_structure": "a calculated one from the Alexandria database"}, "values": {"filled_shells": {"Rh 4d": {"electrons_per_atom": 8.8, "centre_eV": -2.5, "lower_mark_eV": -5.1, "upper_mark_eV": -1.2}, "Ir 5d": {"electrons_per_atom": 8.7, "centre_eV": -2.51, "lower_mark_eV": -5.5, "upper_mark_eV": -1.1}, "Zn 3d": {"electrons_per_atom": 10.0, "centre_eV": -7.4, "lower_mark_eV": -8.0, "upper_mark_eV": -6.7}}, "states_at_the_fermi_level_per_eV_per_atom": 0.28, "mean_states_per_eV_per_atom_in_ranges_from_the_fermi_level": {"−1.5 to 0 eV": 0.46, "−0.3 to 0 eV": 0.26, "0 to 0.3 eV": 0.28, "0 to 1.5 eV": 0.28}, "shares_at_the_fermi_level_percent": {"Ir 5d": 26, "Rh 4d": 13, "Zn 3d": 2, "the rest": 59}, "states_at_the_fermi_level_per_eV_per_atom_of_its_element": {"Rh 4d": 0.39, "Ir 5d": 0.39, "Zn 3d": 0.008}}, "ground_state": {"method": "r²SCAN", "program": "our DFT code", "energy_above_hull_meV_per_atom": 49, "magnetic_order": "none"}, "notes_on_the_results": {"notes": ["Within 1.5 eV of the Fermi level the density of states, per eV and atom and averaged over about 0.1 eV, is highest (0.92) at the lower end of that range. Within 1.5 eV of the Fermi level it is lowest (0.25) at +1.40 eV.", "The rest of the states lies in shells that aren't named, such as most elements' outer s, or in no orbital, as between the atoms. At the Fermi level it is so large that the named shells are a poor description. Most metals' empty p shells aren't projected on, so their neighbours' counts and shares take in part of that weight."]}, "run_times": {"this_property": ["Our DFT code, r²SCAN single point with density of states (11 atoms, 10×10×10 k-mesh, 19×19×19 k-mesh for the density of states): 72 s on 16 vCPUs (AMD EPYC)."]}}